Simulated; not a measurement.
{"formula": "Hf4InC2P", "space_group": "P-6m2", "property": "optical response and colour of a metal", "method": {"name": "r²SCAN", "program": "dft", "known_error": "In our tests on 21 metals, its reflectance near 633 nm missed the measured one by 4 percentage points in the median, but by 19 to 28 in copper, TiN and AuAl₂, and in an earlier test by 38 in VN."}, "notes": ["The spectrum is that of independent particles, without local fields or spin–orbit coupling. The free electrons' damping isn't calculated, but taken as 0.1 eV. The transitions between bands are smeared by 0.1 eV, and their lifetimes, which would smooth peaks and dips, are left out.", "A reflectance is a flat surface's at normal incidence, and the colour is that of its mirror reflection in daylight. They and ε are means over polarisations. The film is free-standing and has that mean ε, and the sunlight is AM1.5G. The sphere is far smaller than the wavelength, and a value for a range is a mean over photon energy.", "The lowest plasmon is taken as the first energy at which ε₁ rises through zero with an ε₂ under 2, or under 5 if that zero is sharp. The strongest peak of energy loss can lie far higher. Over 8 eV ε₁ often grazes zero, so the plasmon can be many eV wide, and another zero could have counted. Its energy hasn't been tested against measurement."], "values": {"unscreened_plasma_energy_of_free_electrons_eV": 4.04, "least_unscreened_plasma_energy_over_polarisations_eV": 1.64, "polarisation_of_plasmon_and_onset": "across c", "lowest_plasmon_eV": 19.12, "interband_onset_eV": null, "reflectance_percent": {"450 nm": 41, "550 nm": 47, "633 nm": 50, "650 nm": 52}, "permittivity_at_633_nm": {"ε1": 3.4, "ε2": 17}, "interband_ε2": {"0.5 eV": 11, "0.75 eV": 22, "1 eV": 13, "1.25 eV": 12, "1.5 eV": 19, "2 eV": 16, "3 eV": 13, "5 eV": 9.6}, "colour_CIELAB": {"L*": 74, "a*": 0, "b*": 5, "C*": 5}, "sunlight_absorbed_by_an_opaque_piece_percent": 50, "daylight_through_a_10_nm_film_percent": 29, "width_of_hyperbolic_range_eV": 0.0, "absorption_of_a_small_sphere_in_water_um2_per_um3": {"400 to 700 nm": 15, "700 to 1350 nm": 5.2}, "mean_interband_ε2_from_800_to_2500_nm": 16}, "structure": {"cell": {"a": 3.367, "c": 13.368}, "sites": [["Hf", "2g", 0, 0, 0.368], ["Hf", "2h", "1/3", "2/3", 0.1829], ["In", "1a", 0, 0, 0], ["C", "2i", "2/3", "1/3", 0.2723], ["P", "1d", "1/3", "2/3", 0.5]], "relaxed_in": "r²SCAN", "starting_structure": "a calculated one from the Open Quantum Materials Database"}, "ground_state": {"method": "r²SCAN", "program": "dft", "energy_above_hull_meV_per_atom": 47, "magnetic_order": "none"}, "notes_on_the_results": {"notes": ["The free electrons' plasma energy is 4.04 eV (4.8 across c and 1.6 along c). The plasmon is given for light polarised across c, where the crystal conducts best. That polarisation's ε₁ first rises through zero at 1.16 eV, but with an ε₂ of 14 that is too damped to count as a plasmon. The lowest zero that is sharp, or has little loss, is the plasmon at 19.12 eV.", "Up to 8 eV, the mean ε₂ of the transitions between bands has local peaks of 23 at 0.8 eV and 21 at 1.6 eV. For light polarised across c, the ε₂ of the transitions between bands is already over 1 at 0.3 eV, the lowest energy that is looked at, so no onset is given. A clear window, in which it stays under 1 just above the plasmon, is looked for only where the plasmon lies under 5 eV.", "At 633 nm, by axis, ε is −1.3 + 13i across c and 13 + 24i along c. Depending on the polarisation, it reflects 49% across c and 52% along c, a contrast of 3 points.", "The absorption of a small sphere of it in water has no strong, clear peak between 0.5 and 5 eV, but rises to 48 μm² per μm³ by 5 eV. The sphere's plasmon needs ε₁ near −3.5 and a small ε₂.", "From 0.3 eV, the lowest energy that is looked at, to 1.16 eV, ε₁ is negative for one polarisation and positive for another, and that is the widest of several such stretches. But to count as hyperbolic it has to be larger in size than ε₂ in both, and no such range is 0.05 eV wide. Within that stretch it comes nearest at 0.56 eV, where ε is −39 + 21i across c and 14 + 22i along c."]}, "run_times": {"this_property": ["r²SCAN single point with independent-particle optics (8 atoms, 676 k-points, 126 bands, k·p interpolation between the k-points): 93 s on 4 vCPUs (AMD EPYC)."]}}